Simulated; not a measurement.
{"step": "H in the O vacancy → the vacancy + H on a nearby anion, in a cell of charge +1", "site": "a vacancy of O", "place": "5.4 Å into the amorphous HfO₂ from interface 1, amorphous InGaZn₄O₇ under amorphous HfO₂", "stack": "amorphous HfO₂ on amorphous InGaZn₄O₇", "series": ["the reactions of one O vacancy (at O96, a vacancy of O) in a stack of amorphous HfO₂ on amorphous InGaZn₄O₇, by the reagent", "the step H in the O vacancy → the vacancy + H on a nearby anion, in a cell of charge +1, at the O vacancy of amorphous HfO₂ in a stack of amorphous HfO₂ on amorphous InGaZn₄O₇, by its depth at interface 1, amorphous InGaZn₄O₇ under amorphous HfO₂"], "model": "The clean cell has 263 atoms and is 11.0 × 11.0 Å in the plane. It repeats 14 Å of amorphous InGaZn₄O₇ and 12 Å of amorphous HfO₂, with no vacuum. The periodic stack has 14 Å of amorphous InGaZn₄O₇ and 12 Å of amorphous HfO₂, with two abrupt interfaces and no hydrogen. Both glasses were melted and quenched together, with walls to keep their cations from mixing, on the learned potential NEP89, and then annealed on the learned potential PET-MAD, while a restraint kept the layers from polarising along the normal. This one was chosen from 10 that r²SCAN relaxed, by their energies, gaps, built-in fields and odd coordinations. r²SCAN aged it by keeping whichever of 560 local disturbances lowered it, and relaxed its atoms and its period at a fixed area. It is one model of many possible local structures.", "method": "Plane-wave PAW DFT in our DFT code, with waves that fade out about a cutoff of 510 eV and end at 561, the one k-point (¼, ¼, ¼) and 0.01 eV of Gaussian smearing. A model of springs sketched routes for this step, with its possible partners and the sides from which they meet. A learned potential followed those, and proposed 4 routes. The meta-GGA r²SCAN took a single point at each one's top, and relaxed the ends of the lowest 3, with all atoms free in a fixed lattice. It ran a climbing-image nudged elastic band of five inner images on 1 of them. The screened hybrid HSE06 then relaxed that route's ends and band again. The values in the double range-separated hybrid HISS are single points on HSE06's structures. A charge's periodic images are removed by this study's own solution of Komsa and Pasquarello's model for layered dielectrics. A band edge is the bulk's in the same functional, lined up by the potential in its layer. Every functional's start, top and end were solved with a search for lower electronic states. This is one step at one site of one model, and another mechanism can be lower. The energies have no vibrations, tunnelling or temperature.", "known_errors": "Against 10 measured activation energies of H₂'s reaction with dangling bonds and of the H's loss, with zero-point terms, HSE06 was 0.35 eV off on average (16% of their size). That missed our marks, but beat predicting no change between like cases. The others' mean misses were: HISS 0.36 eV (17%), r²SCAN 0.39 eV (18%). At the Si and Ge of a channel, its barriers counted from H₂ in the gas were on average 0.33 eV too low (21%), and its energies to free an H atom 0.48 eV too high (18%). Some of the measured barriers count from H₂ dissolved in the oxide, which could move that first error by 0.1 eV (6%) either way. Those are all in Si, SiGe, SiC or SiO₂, and no other material's, passivant's or step's energy was checked. In 162 cases drawn at random, a wider search from another seed found a top over 0.1 eV lower in r²SCAN for 11, by up to 1.05 eV (65% of its barrier). In 124 cases, VASP's r²SCAN barrier on the same structures differed by 0.01 eV on average (0.9%).", "conventions": "The reaction energy is the end's less the start's. Each is this route's own local minimum, with the reactants or the products side by side, and their lowest form can lie well under it. Atoms keep their numbers in the clean stack, but for added ones and the site's own H, which follow those, and z runs across the layers. Each near atom is given in one periodic image, so a bond may cross the cell's edge. An IAO charge is an atom's charge in our DFT code's intrinsic atomic orbitals. This thin cell's gap is wider than the bulk's, so it can hold a carrier on atoms that it would leave in a thick layer.", "bonds_in_HSE06": {"broken": ["O82–Hf176", "Hf149–H264", "Hf165–H264", "Hf176–H264"], "formed": ["O262–H264"]}, "barrier_eV": {"HSE06": 2.15, "HISS": 2.34, "r²SCAN": 2.27}, "reverse_barrier_eV": {"HSE06": 0.43, "HISS": 0.57, "r²SCAN": 0.39}, "reaction_energy_eV": {"HSE06": 1.72, "HISS": 1.78, "r²SCAN": 1.88}, "agreement_of_the_functionals": {"spread_of_the_barrier": "0.19 eV, or 9% of HSE06's barrier", "all_give_the_reaction_energy_one_sign": true}, "paths": {"HSE06": {"distance_along_it_angstrom": [0.0, 0.9, 1.62, 2.5, 3.45, 4.45, 5.53], "uncorrected_energy_eV": [0.0, 0.01, 0.3, 2.15, 1.94, 1.81, 1.72], "lengths_angstrom": {"O82–Hf176": [2.6, 2.55, 2.48, 2.53, 2.84, 2.92, 3.06], "Hf149–H264": [2.14, 2.14, 2.09, 2.16, 2.54, 2.73, 2.85], "Hf165–H264": [2.11, 2.1, 2.27, 2.93, 3.31, 3.61, 3.87], "Hf176–H264": [2.17, 2.15, 2.28, 2.65, 3.21, 3.69, 3.98], "O262–H264": [2.64, 2.55, 2.2, 1.22, 0.98, 0.97, 0.97]}}, "r²SCAN": {"distance_along_it_angstrom": [0.0, 0.51, 1.13, 1.74, 2.29, 3.0, 3.6], "uncorrected_energy_eV": [0.0, 0.09, 0.99, 2.27, 2.04, 1.92, 1.87], "lengths_angstrom": {"O82–Hf176": [2.61, 2.55, 2.6, 2.62, 2.75, 2.89, 3.0], "Hf149–H264": [2.15, 2.11, 2.08, 2.17, 2.42, 2.69, 2.84], "Hf165–H264": [2.12, 2.17, 2.6, 3.05, 3.34, 3.62, 3.87], "Hf176–H264": [2.17, 2.23, 2.45, 2.75, 3.09, 3.64, 4.0], "O262–H264": [2.66, 2.52, 1.98, 1.25, 1.0, 0.97, 0.97]}}}, "hydrogen's_vibrations_in_r²SCAN": {"moving_atoms_with_all_others_held": ["H264"], "harmonic_modes_per_cm": {"start": [766, 1145, 1294], "top": ["1236i", 789, 1367], "end": [640, 951, 3514]}, "zero_point_energy_to_add_eV": {"barrier": {"H": -0.065, "D": -0.046}, "reverse_barrier": {"H": -0.183, "D": -0.129}, "reaction_energy": {"H": 0.118, "D": 0.083}}}, "rates": {"about": "Estimates as (kT/h) exp(−barrier/kT), with any zero-point term above, and with no entropy or tunnelling. They are for atoms that already lie as at that end, so the supply of a reactant isn't in them. A barrier under 0.15 eV has none, nor has a path with no top between its ends, or an end that is held or that lies over a dip. The isotope ratio is from the harmonic partition functions of the modes above. An error of 0.1 eV is a factor of 18 at 125 °C, and of 6 at 400 °C.", "forward at 125 °C": {"log10_per_second": {"HSE06": -13.5, "HISS": -15.9, "r²SCAN": -15.0}, "spread_in_decades": 2.4, "rate_over_that_with_D_for_every_moving_H": 1.8}, "forward at 400 °C": {"log10_per_second": {"HSE06": -2.5, "HISS": -3.9, "r²SCAN": -3.4}, "spread_in_decades": 1.4, "rate_over_that_with_D_for_every_moving_H": 1.6}, "reverse at 125 °C": {"log10_per_second": {"HSE06": 9.8, "HISS": 8.0, "r²SCAN": 10.3}, "spread_in_decades": 2.3, "rate_over_that_with_D_for_every_moving_H": 5.1}, "reverse at 400 °C": {"log10_per_second": {"HSE06": 11.3, "HISS": 10.2, "r²SCAN": 11.6}, "spread_in_decades": 1.4, "rate_over_that_with_D_for_every_moving_H": 2.7}}, "electrons_in_HSE06": {"gap of amorphous InGaZn₄O₇, eV": 2.47, "start": {"iao_charges": {"H264": -0.35, "Hf165": 1.48, "Hf176": 1.51, "Hf149": 1.54, "O262": -0.82}, "localised orbitals over the valence edge of amorphous InGaZn₄O₇": [{"eV": 5.34, "spin": "both", "filling": 0.0, "largest_shares": {"H264": 0.11, "Hf176": 0.1, "Hf149": 0.09, "Hf165": 0.09}}]}, "top": {"iao_charges": {"H264": 0.09, "Hf165": 1.38, "Hf176": 1.41, "Hf149": 1.35, "O262": -0.82}, "localised orbitals over the valence edge of amorphous InGaZn₄O₇": [{"eV": 2.1, "spin": "both", "filling": 1.0, "largest_shares": {"H264": 0.33, "O262": 0.12, "Hf165": 0.11, "Hf149": 0.1}}, {"eV": 5.33, "spin": "both", "filling": 0.0, "largest_shares": {"Hf176": 0.12, "Hf165": 0.12, "Hf149": 0.06, "O82": 0.05}}]}, "end": {"iao_charges": {"H264": 0.39, "Hf165": 1.32, "Hf176": 1.3, "Hf149": 1.28, "O262": -0.77}, "localised orbitals over the valence edge of amorphous InGaZn₄O₇": [{"eV": 2.67, "spin": "both", "filling": 1.0, "largest_shares": {"Hf176": 0.23, "Hf165": 0.23, "Hf149": 0.22, "O125": 0.05}}, {"eV": 5.19, "spin": "both", "filling": 0.0, "largest_shares": {"Hf165": 0.13, "Hf176": 0.08, "Hf149": 0.07, "O82": 0.03}}]}}, "ends_in_HSE06": {"start": [{"atom": "H264", "bonds_angstrom": {"Hf165": 2.114, "Hf149": 2.145, "Hf176": 2.171}, "bond_angles_degrees": [105.8, 111.2, 133.0]}, {"atom": "Hf165", "bonds_angstrom": {"O119": 1.974, "O112": 2.034, "O227": 2.059, "H264": 2.114, "O114": 2.129, "O82": 2.148, "O75": 2.778}}, {"atom": "Hf176", "bonds_angstrom": {"O199": 1.97, "O234": 2.011, "O125": 2.085, "H264": 2.171, "O185": 2.227, "O80": 2.244, "O82": 2.6}}, {"atom": "Hf149", "bonds_angstrom": {"O187": 1.918, "O219": 1.983, "O114": 2.064, "H264": 2.145, "O262": 2.246, "O135": 2.246}}, {"atom": "O262", "bonds_angstrom": {"Hf172": 2.096, "Hf170": 2.137, "Hf149": 2.246}, "bond_angles_degrees": [99.8, 110.2, 150.0]}], "end": [{"atom": "H264", "bonds_angstrom": {"O262": 0.97}}, {"atom": "Hf165", "bonds_angstrom": {"O119": 2.024, "O112": 2.054, "O227": 2.057, "O114": 2.134, "O82": 2.238}}, {"atom": "Hf176", "bonds_angstrom": {"O234": 2.008, "O199": 2.046, "O125": 2.115, "O185": 2.145, "O80": 2.302, "Hf149": 3.887}}, {"atom": "Hf149", "bonds_angstrom": {"O187": 1.945, "O219": 1.995, "O135": 2.055, "O114": 2.065, "O262": 2.741}}, {"atom": "O262", "bonds_angstrom": {"H264": 0.97, "Hf172": 2.178, "Hf170": 2.206, "Hf149": 2.741}, "bond_angles_degrees": [86.2, 92.7, 100.8, 103.8, 115.9, 147.4]}]}, "near_atoms_in_HSE06_angstrom": {"start": {"H264": [-0.71, 0.77, 0.46], "O262": [1.28, -0.65, -0.54], "Hf149": [1.37, 1.1, 0.87], "O234": [-0.97, 0.05, -2.25], "Hf176": [-2.01, 1.39, -1.16], "Hf170": [0.21, -1.81, -1.98], "O239": [-1.5, -2.29, -0.89], "Hf165": [-1.69, 0.9, 2.32], "O187": [2.74, -0.08, 1.5], "O114": [0.34, 1.44, 2.63], "Hf172": [3.16, -1.5, -0.18], "O227": [-0.65, -0.63, 3.22], "O219": [2.35, 2.16, -0.49], "O113": [-0.47, -3.13, 1.7], "O185": [-0.57, 2.57, -2.38], "O250": [0.91, -3.59, -0.97], "O125": [-1.48, 3.2, -0.29], "O82": [-3.39, 1.05, 1.01], "O80": [-3.42, -0.36, -1.16], "O115": [2.31, -2.88, 1.07], "O71": [3.41, -0.51, -2.21], "O225": [0.87, -0.65, -3.73], "O135": [2.06, 2.97, 1.9], "O112": [-1.63, 2.92, 2.57]}, "top, those over 0.1 Å from the start": {"H264": [0.0, 0.0, 0.0], "O262": [0.96, -0.56, -0.5], "Hf149": [1.42, 1.33, 0.94], "Hf170": [0.13, -1.82, -2.09], "Hf165": [-1.61, 0.94, 2.25], "O187": [2.71, -0.06, 1.34], "O114": [0.4, 1.53, 2.7], "Hf172": [2.77, -1.7, -0.14], "O219": [2.36, 2.32, -0.52], "O250": [1.19, -3.23, -0.78], "O115": [2.23, -2.78, 1.48], "O71": [3.21, -0.58, -2.06], "O135": [2.11, 3.08, 1.9]}, "end, those over 0.1 Å from the start": {"H264": [0.72, -1.34, 0.23], "O262": [1.17, -0.94, -0.53], "Hf149": [1.38, 1.32, 1.02], "Hf176": [-1.83, 1.38, -1.17], "Hf170": [0.15, -1.96, -2.2], "O187": [2.58, -0.13, 1.51], "O114": [0.32, 1.54, 2.78], "Hf172": [3.26, -1.46, -0.22], "O185": [-0.45, 2.54, -2.34], "O250": [0.87, -3.71, -1.11], "O125": [-1.63, 3.34, -0.4], "O82": [-3.65, 1.03, 1.26], "O80": [-3.38, -0.32, -1.05], "O71": [3.22, -0.56, -2.22], "O225": [0.85, -0.7, -3.84]}}, "other_routes_in_r²SCAN": ["Its end relaxed to the start's bonds, or most of the way."], "run_times": ["r²SCAN relaxation in our DFT code (263 atoms): 108 s on 16 vCPUs (AMD EPYC).", "r²SCAN single point with a search for lower states in our DFT code, 4 runs (263 atoms): 173 to 1,313 s each on 32 vCPUs (AMD EPYC, Intel Xeon).", "sketches of the reaction's routes from a model of springs: 5 s on 2 vCPUs (AMD EPYC).", "searches for saddles and their ends with a learned potential, and not DFT (263 atoms): 35 s on one shared H100.", "r²SCAN single point in our DFT code, 4 runs (263 atoms): 100 to 109 s each on 16 vCPUs (AMD EPYC).", "r²SCAN relaxation of a reaction's end in our DFT code, 6 runs (263 atoms): 229 to 476 s each on 16 vCPUs (AMD EPYC).", "r²SCAN elastic band in our DFT code (263 atoms): 1,040 s on 32 vCPUs (AMD EPYC).", "HSE06 relaxation in our DFT code (263 atoms): 42 s on one H200.", "HSE06 single point with a search for lower states in our DFT code (263 atoms): 1,211 s on 32 vCPUs (AMD EPYC).", "HSE06 relaxation of a reaction's end in our DFT code, 2 runs (263 atoms): 25 to 31 s each on one H200.", "HSE06 elastic band in our DFT code (263 atoms): 191 s on one H200.", "HSE06 single point with a search for lower states in our DFT code, 3 runs (263 atoms): 60 to 77 s each on one H200.", "HISS single point with a search for lower states in our DFT code, 3 runs (263 atoms): 78 to 105 s each on one H200.", "HISS single point with a search for lower states in our DFT code (263 atoms): 1,617 s on 32 vCPUs (AMD EPYC).", "r²SCAN displacements of hydrogen in our DFT code, 3 runs (263 atoms): 264 to 490 s each on 16 vCPUs (AMD EPYC, Intel Xeon)."]}